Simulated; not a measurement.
{"formula": "VH2P3O10", "space_group": "P2_1/c", "property": "band gap and magnetic moments under pressure", "method": {"name": "r²SCAN+U (U = 1 eV on V), from cells of slightly less and more volume with the shape and atoms relaxed, at 0 K", "program": "dft", "known_error": "In our tests of r²SCAN on nine mostly stiff crystals without moments, the gap's dE/d ln V was on average 1.0 eV from the measured one and its dE/dP 7 meV per GPa, though a soft crystal's error per GPa can be many times that, and those tests say nothing of a magnet's slopes."}, "notes": ["The remaining notes are on the crystal's structure and ground state.", "In our tests on oxides, the gap in r²SCAN with a U missed measured ones by 0.5 eV on average, and was about as often too wide as too narrow.", "r²SCAN+U can choose the wrong magnetic order, or give one to a crystal that really has none."], "caution": "Some of these results are doubtful; see the notes after them.", "values": {"gap_slope_with_pressure_meV_per_GPa": -11.6, "gap_slope_with_log_volume_eV": 0.35, "least_direct_gap_slope_with_log_volume_eV": 0.38, "log_moment_slope_with_log_volume": -0.24, "hydrostatic_bulk_modulus_GPa": 29.9}, "structure": {"cell": {"a": 7.393, "b": 8.873, "c": 12.409, "beta": 113.28}, "sites": [["V", "4e", 0.25, 0.0716, 0.2086], ["H", "4e", 0.2452, 0.6812, 0.8874], ["H", "4e", 0.2191, 0.1432, 0.4424], ["P", "4e", 0.1455, 0.1083, 0.7934], ["P", "4e", 0.2112, 0.6191, 0.4782], ["P", "4e", 0.3509, 0.1094, 0.6329], ["O", "4e", 0.0086, 0.1396, 0.076], ["O", "4e", 0.0713, 0.5761, 0.7506], ["O", "4e", 0.2021, 0.2283, 0.3169], ["O", "4e", 0.2005, 0.0857, 0.5054], ["O", "4e", 0.2278, 0.0411, 0.7039], ["O", "4e", 0.2626, 0.0202, 0.9105], ["O", "4e", 0.3038, 0.5827, 0.6056], ["O", "4e", 0.3201, 0.7422, 0.9564], ["O", "4e", 0.3974, 0.2272, 0.1652], ["O", "4e", 0.4717, 0.5109, 0.8417]], "relaxed_in": "r²SCAN+U (U = 1 eV on V)", "starting_structure": "a measured one from the Crystallography Open Database"}, "ground_state": {"method": "r²SCAN+U", "program": "dft", "energy_above_hull_meV_per_atom": 0, "band_gap_eV": 1.67, "magnetic_order": "ferromagnetic", "kind_of_order_is_decided_in_this_method": false}, "notes_on_the_results": {"notes": ["With 2% less and more volume (steps of 0.02 in ln V), and the shape and atoms relaxed, in the same magnetic order, the pressure changes by +0.64 and −0.55 GPa, which is a bulk modulus of 29.9 GPa. Each 1% of volume changes a by 0.39%, b by 0.16% and c by 0.25%, and the angles too.", "The r²SCAN+U gap changes by −7 meV when squeezed and by +6 meV when stretched, so dE/d ln V is 0.35 eV and dE/dP is −11.6 meV per GPa.", "The least direct gap changes by −12 meV when squeezed and by +4 meV when stretched, so its dE/d ln V is 0.38 eV and its dE/dP is −12.7 meV per GPa. The two sides differ, so that slope is rough.", "The integral of the spin density's size, which is 0.13 μB per atom, changes by +0.64% when squeezed and by −0.30% when stretched, so d ln m/d ln V is −0.24. The net moment doesn't change.", "A slope of under 1 eV in the volume is within the method's error, so even its sign is unsure.", "The remaining notes are on the crystal's structure and ground state.", "The magnetic order is undecided, since the lowest states are too close to rank with confidence.", "The gap depends on the order: in r²SCAN+U and on the same k-points, another state, with opposed spins and no net moment, has a gap that is 0.05 eV wider."]}, "run_times": {"this_property": ["r²SCAN+U relaxation in a fixed cell, 9 runs (64 atoms, 60 k-points, spin-polarised): from 2.7 min (6 steps) to 5.5 min (10 steps) on 16 vCPUs, summing to 34 min.", "r²SCAN+U single point with band energies, 3 runs (64 atoms, 60 k-points, spin-polarised): from 51 s to 3.0 min (both of those: bands at 22 k-points) on 16 vCPUs, summing to 4.7 min.", "Together these used 10 vCPU-hours."]}}